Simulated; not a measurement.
{"formula": "MgV3O8", "space_group": "C2/c", "property": "electronic permittivity and Born charges", "method": {"name": "HSE06 perturbation theory, with the ions held, on the structure from r²SCAN+U (U = 1 eV on V), in its magnetic order", "program": "dft", "known_error": "In our tests of HSE06 on 15 magnetic insulators, beside four in which it gave no value or didn't finish, the electronic permittivity was typically 6% from the measured one, and no crystal's mean error was much over 10%, except in two compounds of Eu, whose values were 20 and 51% too high."}, "notes": ["The indices and the reflectance, at normal incidence, hold well below the gap and above the vibrations, and the polarisability is by Clausius and Mossotti's relation. A single permittivity is a mean over directions, and the single index and the reflectance follow from the mean electronic permittivity. The principal indices are listed lowest first, and the birefringence is their spread.", "Tensors have x along a and y in the plane of a and b, and a Born tensor is that of the atom at its site's listed position, with a row for each direction of the field. An element's sites are numbered in the structure's order.", "The structure's stability wasn't tested in HSE06.", "The remaining notes are on the crystal's structure and ground state.", "r²SCAN+U can choose the wrong magnetic order, or give one to a crystal that really has none.", "A U can give moments to a compound with one d electron that really has none, as it does the metal SrVO₃, and VO₂, whose ions really pair."], "caution": "The crystal's structure or ground state is in some doubt; see the notes after the results.", "structure": {"cell": {"a": 10.349, "b": 8.544, "c": 13.737, "beta": 101.5}, "sites": [["Mg", "8f", 0.216, 0.0647, 0.3516], ["V", "8f", 0.0161, 0.2569, 0.8882], ["V", "8f", 0.079, 0.2504, 0.1452], ["V", "8f", 0.2206, 0.4287, 0.3681], ["O", "8f", 0.0737, 0.2668, 0.0202], ["O", "8f", 0.079, 0.417, 0.8451], ["O", "8f", 0.0795, 0.0977, 0.8521], ["O", "8f", 0.0874, 0.2526, 0.344], ["O", "8f", 0.1559, 0.2504, 0.6422], ["O", "8f", 0.1627, 0.0813, 0.1846], ["O", "8f", 0.1646, 0.4055, 0.1973], ["O", "8f", 0.2478, 0.0571, 0.5117]], "relaxed_in": "r²SCAN+U (U = 1 eV on V)", "starting_structure": "a calculated one from the Alexandria database"}, "values": {"electronic_permittivity": 4.01, "refractive_index": 2.0, "principal_refractive_indices": [1.974, 1.997, 2.035], "birefringence": 0.061, "reflectance_below_the_gap": 0.111, "electronic_polarisability_Å3_per_formula_unit": 17.8, "electronic_permittivity_tensor": [[4.13, 0, 0.04], [0, 3.99, 0], [0.04, 0, 3.9]], "born_charges_e": [{"site": "Mg", "mean": 2.66, "tensor": [[2.66, 0, 0.05], [0.09, 2.72, -0.19], [0, -0.16, 2.59]]}, {"site": "V1", "mean": 4.33, "tensor": [[4.35, 0.5, -0.13], [0.81, 3.96, -0.09], [0.28, -0.01, 4.69]]}, {"site": "V2", "mean": 4.77, "tensor": [[4.58, -0.48, -0.02], [-0.73, 4.35, 0.1], [-0.01, 0.38, 5.39]]}, {"site": "V3", "mean": 4.53, "tensor": [[4.88, -0.27, 0.27], [-0.35, 4.75, 0.3], [0.01, 0.16, 3.97]]}, {"site": "O1", "mean": -2.25, "tensor": [[-0.61, 0, 0.17], [0.01, -0.5, 0.05], [0.13, 0.13, -5.64]]}, {"site": "O2", "mean": -2.1, "tensor": [[-2.02, -1.96, 0.31], [-1.75, -3.16, 0.54], [0.4, 0.68, -1.13]]}, {"site": "O3", "mean": -1.58, "tensor": [[-1.25, 0.92, 0.23], [0.99, -2.33, -0.43], [0.27, -0.54, -1.15]]}, {"site": "O4", "mean": -2.31, "tensor": [[-4.02, -0.48, 0.15], [-0.85, -1.5, -0.11], [0.15, -0.12, -1.41]]}, {"site": "O5", "mean": -2.26, "tensor": [[-4.11, 0.7, -0.54], [1.13, -1.57, 0.07], [-0.52, 0.05, -1.09]]}, {"site": "O6", "mean": -2.23, "tensor": [[-1.99, 1.87, -0.07], [1.58, -3.27, 0.55], [-0.09, 0.34, -1.45]]}, {"site": "O7", "mean": -2.07, "tensor": [[-1.43, -0.96, -0.28], [-0.94, -2.44, -1.02], [-0.66, -1.16, -2.35]]}, {"site": "O8", "mean": -1.49, "tensor": [[-1.04, 0.04, -0.15], [0.04, -1.01, -0.04], [0.05, -0.06, -2.43]]}]}, "ground_state": {"method": "r²SCAN+U", "program": "dft", "energy_above_hull_meV_per_atom": 4, "magnetic_order": "antiferromagnetic", "kind_of_order_is_decided_in_this_method": false}, "notes_on_the_results": {"notes": ["The remaining notes are on the crystal's structure and ground state.", "The magnetic order is undecided, since the lowest states are too close to rank with confidence.", "The gap depends on the order: in r²SCAN+U and on the same k-points, another state, with a net moment of 1.0 μB per formula unit, has a gap that is 0.06 eV narrower."]}, "run_times": {"this_property": ["HSE06 single point (48 atoms, 9 k-points, spin-polarised): 11 min on 16 vCPUs (AMD EPYC).", "HSE06 DFPT permittivity and Born charges with their ground state (48 atoms, 9 k-points, further k-points of its own for the field's response, spin-polarised): 16 min on 32 vCPUs (AMD EPYC).", "Together these used 11 vCPU-hours."]}}